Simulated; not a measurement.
{"formula": "Y3Au3Sb4", "space_group": "I-43d", "property": "orbital make-up of the electronic states", "method": {"name": "r²SCAN, with Löwdin's projections of the states", "program": "our DFT code", "known_error": "In our tests on 61 crystals, our DFT code and VASP agreed within 0.05 eV on a centre and 1 point on a share nine times in ten, but another choice of orbitals often changes a share by 10 to 60% of itself, and typically moves a centre by 0.1 eV, or by 0.3 for an early metal's d and 0.7 for a metal's p."}, "notes": ["Our DFT code projects the states on free atoms' orbitals, made orthogonal by Löwdin's method, and our own script averages over energy, so counts and shares are approximate.", "A shell's centre is the mean energy of the middle 80% of its filled states, over all its element's atoms, and its marks are the means around their 10% and 90% points. Its count includes its share of the bonds, so a formally empty shell has one too.", "Energies are from the valence-band top, and states are counted down to −12 eV, or −17 for Y 4d, Sb 5s and Sb 5p. A shell may have gaps between its marks, so its centre is a mean and needn't be a level. Weight in a distant band can pull a mark far out, and the centre too.", "The shares of the highest filled and the lowest empty state are means over any states that are degenerate with them. Those within 0.3 eV can differ, since a flatter band nearby can outweigh that state.", "The rest of the states lies in shells that aren't named, such as most elements' outer s, or in no orbital, as between the atoms. Most metals' empty p shells aren't projected on, so their neighbours' counts and shares take in part of that weight.", "The d shell of Y is wide enough to take in part of the neighbours' states, so its weight in the filled states can be too high.", "These states are calculated without spin–orbit coupling, which would split Au 5d and Sb 5p."], "caution": "The crystal's structure or ground state is in some doubt; see the notes after the results.", "structure": {"cell": {"a": 9.908}, "sites": [["Y", "12a", 0.375, 0, 0.25], ["Au", "12b", 0.875, 0, 0.25], ["Sb", "16c", 0.0867, 0.0867, 0.0867]], "relaxed_in": "r²SCAN", "starting_structure": "a measured one from the Crystallography Open Database"}, "values": {"filled_shells": {"Y 4d": {"electrons_per_atom": 2.1, "centre_eV": -2.56, "lower_mark_eV": null, "upper_mark_eV": -0.4}, "Au 5d": {"electrons_per_atom": 9.6, "centre_eV": -5.22, "lower_mark_eV": -6.0, "upper_mark_eV": -3.8}, "Sb 5s": {"electrons_per_atom": 1.6, "centre_eV": -9.22, "lower_mark_eV": -10.6, "upper_mark_eV": -3.6}, "Sb 5p": {"electrons_per_atom": 3.8, "centre_eV": -2.68, "lower_mark_eV": -6.0, "upper_mark_eV": -0.5}}, "shares_within_0.3_eV_of_the_valence_band_top_percent": {"Sb 5p": 57, "Y 4d": 28, "Au 5d": 6, "Sb 5s": 1, "the rest": 8}, "shares_within_0.3_eV_of_the_conduction_band_bottom_percent": {"Y 4d": 47, "Sb 5p": 22, "Au 5d": 7, "Sb 5s": 5, "the rest": 19}, "shares_of_the_highest_filled_state_percent": {"Sb 5p": 52, "Y 4d": 37, "Au 5d": 4, "Sb 5s": 1, "the rest": 7}, "shares_of_the_lowest_empty_state_percent": {"Y 4d": 52, "Sb 5p": 23, "Au 5d": 10, "the rest": 14}}, "ground_state": {"method": "r²SCAN", "program": "our DFT code", "energy_above_hull_meV_per_atom": 0, "magnetic_order": "none"}, "notes_on_the_results": {"notes": ["Part of Y 4d lies far down, among the s bands, which pull its lower mark down to −7.6 eV, so that isn't given as a value.", "The remaining notes are on the crystal's structure and ground state.", "Without spin–orbit coupling, a narrow gap in r²SCAN of a compound of Sb, Te, Hg or Tl can be too wide as well as too narrow."]}, "run_times": {"this_property": ["Our DFT code, r²SCAN single point with density of states (20 atoms, 4×4×4 k-mesh, 8×8×8 k-mesh for the density of states): 32 s on 16 vCPUs (AMD EPYC)."]}}